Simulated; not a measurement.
{"formula": "Li2SrMnCl6", "space_group": "R3", "property": "effective masses", "method": {"name": "r²SCAN+U without spin–orbit coupling or phonons, as the bare bands' conductivity masses, averaged over each edge's carriers at 300 K", "program": "The DFT code and BoltzTraP2 26.3.1"}, "notes": ["A carrier's mass is the harmonic mean over directions.", "The distance to the next band is the least at one k-point, among the states within 0.1 eV of the edge.", "A density-of-states mass is that of one band with both spins which would hold as many carriers.", "The moments are held in their order, which a real crystal may have lost at 300 K. Another order, even of nearly the same energy, can halve or double a heavy mass.", "These masses can depend strongly on the U, and with the same U two codes differed by a quarter in one of our tests. Real carriers in such a crystal may hop as small polarons, which are left out.", "Coordinates of k are in the reciprocal axes of the conventional cell.", "The remaining notes are on the crystal's structure and ground state.", "In our tests on five chlorides and bromides, the gap in r²SCAN with a U was up to 1.5 eV too narrow.", "r²SCAN+U can choose the wrong magnetic order, or give one to a crystal that really has none."], "caution": "Some of these results are doubtful; see the notes after them.", "structure": {"cell": {"a": 6.629, "c": 18.12}, "sites": [["Li", "3a", 0, 0, 0], ["Li", "3a", 0, 0, 0.4931], ["Sr", "3a", 0, 0, 0.2026], ["Mn", "3a", 0, 0, 0.6931], ["Cl", "9b", 0.0037, 0.3393, 0.7606], ["Cl", "9b", 0.0161, 0.6184, 0.2673]], "relaxed_in": "r²SCAN+U (U = 1.7 eV on Mn)", "starting_structure": "a calculated one from the Alexandria database"}, "values": {"electron_mass_mₑ": 18, "electron_masses_by_direction_mₑ": {"in the ab plane": 15, "along c": 29}, "electron_density_of_states_mass_mₑ": 17, "effective_density_of_conduction_states_at_300_K_per_cm3": 1.7e+21, "conduction_bottom_at": "near k = (0.52, −0.43, 0.27)", "distance_to_the_next_conduction_band_of_its_spin_eV": 0.0, "distance_to_the_conduction_bottom_of_the_other_spin_eV": 0.23, "hole_mass_mₑ": 11, "hole_masses_by_direction_mₑ": {"in the ab plane": 11, "along c": 9.7}, "hole_density_of_states_mass_mₑ": 9.5, "effective_density_of_valence_states_at_300_K_per_cm3": 7.3e+20, "valence_top_at": "near k = (0, 0, 0.84)", "distance_to_the_next_valence_band_of_its_spin_eV": 0.0, "distance_to_the_valence_top_of_the_other_spin_eV": 0.73}, "ground_state": {"method": "r²SCAN+U", "program": "dft", "energy_above_hull_meV_per_atom": 45, "magnetic_order": "ferromagnetic", "kind_of_order_is_decided_in_this_method": false}, "notes_on_the_results": {"notes": ["The remaining notes are on the crystal's structure and ground state.", "The magnetic order is undecided, since the lowest states are too close to rank with confidence.", "The gap depends on the order: in r²SCAN+U and on the same k-points, another state, with opposed spins and no net moment, has a gap that is 0.06 eV wider."], "on_the_method": {"known_error": "We have no test on magnets or on bands as narrow as its electrons' and holes', whose masses depend strongly on the functional and the U, and whose real carriers often hop as small polarons."}}, "run_times": {"this_property": ["r²SCAN+U single point with band energies, 6 runs (10 atoms, 196 k-points, spin-polarised): from 13 s (bands at 1 k-point) to 41 s (bands at 320 k-points) on 16 vCPUs (Intel Xeon), summing to 2.7 min.", "BoltzTraP2, band interpolation and Boltzmann transport (10 atoms, 7 bands, 300 irreducible k-points): 7 s on 4 vCPUs (Intel Xeon).", "Together these used 44 vCPU-minutes."]}}